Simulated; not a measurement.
{"step": "Al(CH3CH(CH2)CH3)I2* → AlI2* + CH3CH(CH2)CH3*", "abbreviations": {"CH3CH(CH2)CH3": "isobutyl, C4H9"}, "face": "γ-TiAl(110)", "about": "Part of a network of reactions for the thermal atomic layer deposition of TiAl on itself. The slab was cut from the crystal at rev-vdW-DF2's lattice (a = 2.808, c = 4.064 Å), and is 8.4 Å thick, with its lowest 57% of atoms held and Al outermost. Its indices are those of the usual four-atom cell, whose a is √2 times that one. In rev-vdW-DF2 it had the lowest surface energy, by only 1 to 3%, of 8 endings of 5 low-index faces that aren't polar, each in its smallest cell, at chemical potentials midway between those of the film's equilibria with its two neighbouring solids. In rev-vdW-DF2's tests of this slab with Cl, CO and an adatom, a finer k-mesh than the energies' moved an energy of adsorption by up to 0.02 eV (1.3%), a wider cell (where the site was the same) by 0.02 eV (1.4%), and more held layers by 0.09 eV (6.0%), where the percentages are of those energies' mean size. The film is taken to be this form of the crystal, though it may grow in another, or be amorphous. The clean slab has no moment in rev-vdW-DF2, but r²SCAN+rVV10 has a magnetic state that is 5 meV an atom lower, which isn't used.", "method": "Plane-wave PAW DFT in our DFT code. rev-vdW-DF2 made the structures and vibrations, from starts that learned potentials proposed, and r²SCAN+rVV10, optB88-vdW and RPBE are single points on those structures. optB88-vdW is close kin to rev-vdW-DF2, so their agreement shows little, and RPBE has no dispersion, so it binds large fragments too weakly. A star marks what is adsorbed. Each fragment is alone in its cell on a clean face, where a film that grows is crowded and rough. Energies are electronic, with no zero-point energy unless they say so. The slab is Al48Ti36, with its lowest 48 atoms held, in a cell of 1.37 nm² by 27.5 Å, with a dipole correction. Its k-mesh is 2×2 shifted for structures and 3×3 for energies, which are extrapolated from a Gaussian smearing of 0.2 eV. Each energy had a search for lower electronic states. rev-vdW-DF2's also tested for a magnet, and the other methods have spin only where it found one. Wavenumbers are with the slab held still, so by the reduced mass the stretch of a bond to one of its atoms is too low, by up to about half where that atom is much the lighter. Reactants and products are each at their lowest found, and apart, from runs that aren't among those timed here. Free molecules and solids were relaxed in rev-vdW-DF2 too, in cells and meshes of their own, and each method has one cutoff for them and the slab. Atoms count as bonded within 1.22 times the sum of their covalent radii plus 0.1 Å, and hollows of different stacking aren't told apart.", "search": "The learned potential PET-MAD began 18 scans and 40 guesses with the bonds half made, and refined the lowest, which it also tried at 24 other places. Another learned potential climbed from 32 copies of the lowest tops. DFT tried 3 of the lowest paths, and a lower one may exist. Moves between sites and conformers are taken to be faster than the step. One calculator jumped between all these structures, which is the likely cause of any warning on its trajectory's energy.", "known_errors": ["Against 15 barriers of small molecules on Ru, Rh, Ir and NiAl, derived from measurements (three are those of functionals that match molecular beams, one of them RPBE), the mean absolute error was 0.41 eV (46% of the mean size) in rev-vdW-DF2, 0.50 (55%) in r²SCAN+rVV10, 0.35 (39%) in optB88-vdW and 0.16 (18%) in RPBE. On average rev-vdW-DF2 put the 7 from the gas 0.56 eV (77%) too low, the 5 splittings on the surface 0.29 eV (31%) too low and the 3 recombinations 0.28 eV (22%) too high. In rev-vdW-DF2, 29 differences between them of over 0.2 eV (0.87 on average) were 58% off, and 86% had the right sign. So rev-vdW-DF2 missed our pass mark (0.2 eV and 25%, with differences under 50% off and 85% right in sign). RPBE met it. Trends between faces are barely tested. No measured case had a halogen, a precursor or a large ligand, or was on Mo or a silicide.", "In all 26 whole reactions that were checked against tabulated enthalpies (of metal halides, carbonyls and RuO₄), all four methods put the way from the gaseous precursor to the film too far uphill, by a mean 1.6 to 1.9 eV a molecule (47% to 57% of the mean size). Their spread doesn't show this error, and how it's shared among the steps is unknown.", "A random 162 steps were searched again on PET-MAD alone, about three times as hard and from another seed. In rev-vdW-DF2 its top was over 0.1 eV lower (about 14% of a typical barrier) in 24, and that much higher in 11. Only 10 of the lower ones were converged saddles that lead to the products, and those were at most 0.5 eV lower.", "As a test of the program alone, VASP made r²SCAN+rVV10 single points on the same structures for 1099 steps of smaller fragments without spin. Its barriers differed from our DFT code's by a mean 0.004 eV (0.6% of their mean size), and by at most 0.03."], "outcome": "On the lowest proposed path DFT couldn't converge this step's saddle, so the barrier is only an estimate, which may be too high or too low. The top is no stationary point: DFT relaxed it with its reacting coordinates held where PET-MAD's path was highest, and with springs on any other bond within the adsorbate that was about to part. ", "reaction_energy_eV": {"rev-vdW-DF2": 0.12, "r²SCAN+rVV10": 0.15, "optB88-vdW": 0.14, "RPBE": -0.02, "range": "0.17 eV, 158% of their mean size (0.03 eV without RPBE)", "signs": "too near zero to tell"}, "in_rev-vdW-DF2": {"apart": {"Al(CH3CH(CH2)CH3)I2*": "Al to 4 Al and 1 Ti; I to 1 Al (×2)", "AlI2*": "Al to 4 Al and 1 Ti; I to 1 Al (×2)", "CH3CH(CH2)CH3*": "C to 1 Al"}, "at_the_top": {"bonds_to_the_slab_Å": {"Al1–Ti(s)": [2.64], "Al1–Al(s)": [2.65, 2.83, 2.91, 3.03], "C2–Al(s)": [2.1], "I15–Al(s)": [3.01], "I16–Al(s)": [2.94]}, "own_bonds_Å": {"C2–C5": 1.55, "C5–C7": 1.53, "C5–C11": 1.53, "Al1–I15": 2.71, "Al1–I16": 2.68}, "bader_charge_e": -1.42, "bader_charges_e": {"Al1": 0.77, "C2": -0.72, "C5": 0.07, "C7": 0.01, "C11": 0.03, "I15": -0.69, "I16": -0.71}, "work_function_eV": {"clean": 4.29, "with_it": 4.48}, "d_band_centre_of_the_bonded_atoms_when_clean_eV": 1.13, "largest_move_of_a_slab_atom_Å": 0.33, "wavenumbers_cm-1": "20 23 38 44 60 66 70 76 95 102 142 156 236 247 255 301 307 370 393 511 565 794 890 926 937 1005 1048 1147 1158 1200 1294 1305 1345 1348 1369 1427 1433 1445 1449 2817 2875 2915 2921 2924 2972 2991 2997 2998", "structure_Å": "Al1 0.00 0.00 1.40; C2 -2.03 -1.34 2.39; H3 -2.86 -0.62 2.53; H4 -1.25 -0.96 3.08; C5 -2.44 -2.73 2.94; H6 -3.04 -3.26 2.17; C7 -1.21 -3.58 3.26; H8 -0.53 -3.67 2.40; H9 -1.51 -4.60 3.57; H10 -0.64 -3.14 4.09; C11 -3.33 -2.58 4.17; H12 -4.24 -2.00 3.94; H13 -2.80 -2.05 4.98; H14 -3.64 -3.56 4.56; I15 -1.02 2.03 2.89; I16 1.89 -1.00 3.01; Ti(s) 0.12 0.11 -1.23; Al(s) -2.01 -1.34 0.29; Al(s) 2.27 -1.29 0.11; Al(s) -1.93 1.57 0.05; Al(s) 2.22 1.51 -0.02"}}, "notes": ["No barrier was sought between the gas and its adsorbed state."], "run_times": ["a search for a fragment's poses with the learned potential PET-MAD (100 atoms): 1,269 s on 16 vCPUs (AMD EPYC).", "a search for a step's saddles with the learned potential PET-MAD (100 atoms): 1,535 s on 16 vCPUs (AMD EPYC).", "rev-vdW-DF2 search for a saddle and its ends in our DFT code, with the learned potential PET-MAD choosing the steps, 2 runs (100 atoms): 166 to 1,183 s each on 16 vCPUs (AMD EPYC).", "rev-vdW-DF2 relaxation of a slab in our DFT code (84 atoms): 24 s on 16 vCPUs (AMD EPYC).", "rev-vdW-DF2 single point on a slab in our DFT code, with a search for lower electronic states, 3 runs (84 to 100 atoms): 22 to 854 s each on 16 vCPUs (AMD EPYC, Intel Xeon).", "r²SCAN+rVV10 single point on a slab in our DFT code, with a search for lower electronic states, 2 runs (84 to 100 atoms): 122 to 518 s each on 16 vCPUs (AMD EPYC, Intel Xeon).", "optB88-vdW single point on a slab in our DFT code, with a search for lower electronic states, 2 runs (84 to 100 atoms): 37 to 61 s each on 16 vCPUs (AMD EPYC, Intel Xeon).", "RPBE single point on a slab in our DFT code, with a search for lower electronic states, 2 runs (84 to 100 atoms): 27 to 145 s each on 16 vCPUs (AMD EPYC, Intel Xeon).", "searches for saddles and their ends with a learned potential, and not DFT (100 atoms): 33 s on one shared H100.", "rev-vdW-DF2 force constants of an adsorbate by finite differences in our DFT code, 3 runs (100 atoms): 567 to 1,469 s each on 16 vCPUs (AMD EPYC, Intel Xeon)."]}